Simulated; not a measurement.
{"formula": "PdRuTe4", "space_group": "P2_1/c", "property": "optical response and colour of a metal", "method": {"name": "r²SCAN", "program": "dft", "known_error": "In our tests on 21 metals, its reflectance near 633 nm missed the measured one by 4 percentage points in the median, but by 19 to 28 in copper, TiN and AuAl₂, and in an earlier test by 38 in VN."}, "notes": ["The spectrum is that of independent particles, without local fields or spin–orbit coupling. The free electrons' damping isn't calculated, but taken as 0.1 eV. The transitions between bands are smeared by 0.1 eV, and their lifetimes, which would smooth peaks and dips, are left out.", "A reflectance is a flat surface's at normal incidence, and the colour is that of its mirror reflection in daylight. They and ε are means over polarisations. The film is free-standing and has that mean ε, and the sunlight is AM1.5G. The sphere is far smaller than the wavelength, and a value for a range is a mean over photon energy. The dip is the lowest clear local minimum from 390 to 750 nm, and its place is only rough.", "The lowest plasmon is taken as the first energy at which ε₁ rises through zero with an ε₂ under 2, or under 5 if that zero is sharp. The strongest peak of energy loss can lie far higher. Over 8 eV ε₁ often grazes zero, so the plasmon can be many eV wide, and another zero could have counted. Its energy hasn't been tested against measurement."], "structure": {"cell": {"a": 6.566, "b": 6.585, "c": 6.545, "beta": 90.88}, "sites": [["Pd", "2a", 0, 0, 0], ["Ru", "2d", 0.5, 0, 0.5], ["Te", "4e", 0.1353, 0.1236, 0.3807], ["Te", "4e", 0.3833, 0.6322, 0.3659]], "relaxed_in": "r²SCAN", "starting_structure": "a calculated one from the Alexandria database"}, "values": {"unscreened_plasma_energy_of_free_electrons_eV": 2.88, "least_unscreened_plasma_energy_over_polarisations_eV": 2.5, "polarisation_of_plasmon_and_onset": "in the direction in which the crystal conducts best", "lowest_plasmon_eV": 18.74, "interband_onset_eV": null, "reflectance_percent": {"450 nm": 47, "550 nm": 47, "633 nm": 48, "650 nm": 48}, "permittivity_at_633_nm": {"ε1": 6.7, "ε2": 18}, "dip_in_reflectance": {"wavelength_nm": 450, "reflectance_percent": 47}, "interband_ε2": {"0.5 eV": 36, "0.75 eV": 16, "1 eV": 11, "1.25 eV": 20, "1.5 eV": 26, "2 eV": 18, "3 eV": 17, "5 eV": 7.6}, "colour_CIELAB": {"L*": 74, "a*": 0, "b*": 0, "C*": 1}, "sunlight_absorbed_by_an_opaque_piece_percent": 50, "daylight_through_a_10_nm_film_percent": 25, "width_of_hyperbolic_range_eV": 0.0, "absorption_of_a_small_sphere_in_water_um2_per_um3": {"400 to 700 nm": 12, "700 to 1350 nm": 4.6}, "mean_interband_ε2_from_800_to_2500_nm": 19}, "ground_state": {"method": "r²SCAN", "program": "dft", "energy_above_hull_meV_per_atom": 54, "magnetic_order": "none"}, "notes_on_the_results": {"notes": ["The free electrons' plasma energy is 2.88 eV (3.1 along b, 3.0 at 30° from c and 2.5 at 29° from a). The plasmon is given for light polarised in the direction in which the crystal conducts best. That polarisation's ε₁ first rises through zero at 0.85 eV, but with an ε₂ of 13 that is too damped to count as a plasmon. The lowest zero that is sharp, or has little loss, is the plasmon at 18.74 eV.", "Up to 8 eV, the mean ε₂ of the transitions between bands has a local peak of 26 at 1.5 eV. For light polarised in the direction in which the crystal conducts best, the ε₂ of the transitions between bands is already over 1 at 0.3 eV, the lowest energy that is looked at, so no onset is given. A clear window, in which it stays under 1 just above the plasmon, is looked for only where the plasmon lies under 5 eV.", "At 633 nm, depending on the polarisation, the reflectance runs from 45 to 53%, a contrast of 8 points.", "Between 0.5 and 5 eV, a small sphere of it in water absorbs with its most prominent peak at 0.87 eV, where its cross-section for each volume is 6.1 μm² per μm³ and ε is −2.9 + 12i for the polarisation that absorbs most. By 5 eV that cross-section has risen further, to 70. The sphere's plasmon needs ε₁ near −3.5 and a small ε₂.", "From 6.07 eV to 6.44 eV, ε₁ is negative for one polarisation and positive for another, and that is the widest of several such stretches. But to count as hyperbolic it has to be larger in size than ε₂ in both, and no such range is 0.05 eV wide. Within that stretch it comes nearest at 6.16 eV, where ε is −0.96 + 5.6i at 22° from a and 0.14 + 5.5i at 23° from c."]}, "run_times": {"this_property": ["r²SCAN single point with independent-particle optics (12 atoms, 200 k-points, 100-point k-mesh for the optics, 199 bands, k·p interpolation between the k-points): 84 s on 16 vCPUs (Intel Xeon)."]}}